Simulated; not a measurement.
{"material": "amorphous Hf₀.₈Al₀.₂O₁.₉ on monolayer WSe₂", "family": "amorphous insulators on monolayer channels", "design": {"channel": "WSe2", "host": "Hf", "guest": "Al", "share": 0.2, "nitrogen": 0}, "what": "one periodic stack of amorphous Hf₀.₈Al₀.₂O₁.₉ and monolayer WSe₂, with two interfaces", "formula": "Al8Hf32W12H8O80Se24", "method": "A stack is periodic, with one perfect trigonal prismatic sheet of 12 formula units between the two faces of a film of the insulator. The film was melted and quenched alone by the learned potential PET-MAD, with every mass set to 25 u, and four hydrogens on each face, which extra anions balance (two H₂O in an oxide). Restraints kept it within 21 Å, the anions apart, and each hydrogen on an anion near its face. That potential, with D3's dispersion, laid the sheet on the film and set the stack's height. Then r²SCAN+rVV10 relaxed its atoms for up to about eight steps at Γ, and r²SCAN at one other k-point lined up the sheet and the film's middle by the potentials at their atoms. The insulator's edges are medians over 6 cells of the glass alone, which PET-MAD quenched and r²SCAN relaxed. They are from PBE0 with 1/ε∞ of exact exchange, in one snapshot of PET-MAD's zero-point and 300 K vibrations. The sheet is cut from the 2H crystal, as r²SCAN+rVV10 relaxes that. Its edges are the free sheet's in HSE06, each moved as spin–orbit coupling moves r²SCAN's. The code is our DFT code, but for the crystal, the spin–orbit shifts and the glass's ε∞, which are VASP's.", "check_against_measurements": {"summary": "This method failed its check, against 20 barriers for holes by photoemission on MoS₂ and WS₂ of one or more layers. A change of insulator was 1.31 eV off (root mean square), where 0.5 was allowed and predicting no change gives 1.28. The values were 1.0 eV off, and the worst, one each of TiO₂ and ZnO, 2.5 eV. Three changes of channel on silica were 0.95 eV off, against 0.57. Six conduction edges by internal photoemission were from 0.4 eV too low to 1.4 eV too high. These figures are from before hydrogen was tethered to the anions in the melt. The channel's gap, which the barrier for electrons subtracts, is unchecked, as are the density, the permittivity and the bonds.", "properties": {}}, "caveats": ["The barriers rest on the dipoles of the film's faces, which the potential and the assumed amount of hydrogen set, and the standard errors leave that out. The potential feels no long-range field, and nothing keeps a film unpolarised. So a stack's barriers are for the film's middle, between faces whose own can differ by 2 eV. An insulator that is grown on a sheet may meet it quite differently, and its screening of the sheet's gap isn't included.", "A stack has a gap if r²SCAN gives it over 0.3 eV at its one k-point. The others are averaged in, and the mean is unsound if they are the majority.", "By our own rule, a cell is partly crystallised if its cations' strongest Bragg peak is over half a perfect crystal's. Glassy ones have 0.15 to 0.4 of it, and some lie between.", "The hybrid's gaps of these glasses can miss those of real films by about 2 eV either way. Silica's is 9.9 eV against a measured 8.9 (Afanas'ev and Stesmans, 2000).", "The quick quench leaves defects in some films, such as molecules of water, or silicon with under four anions."], "this_stack": {"electron_barrier_ev": 1.13, "hole_barrier_ev": 3.497, "r2scan_gap_at_one_k_point_ev": 2.269}, "mean_of_all_stacks": {"electron_barrier_ev": 1.504, "hole_barrier_ev": 3.123, "percent_with_a_gap": 100.0}, "partly_crystallised": false, "strongest_bragg_peak_of_the_cations": 0.265, "closest_pair_across_without_hydrogen": {"atoms": "Se–O", "angstrom": 3.0}, "hydrogens_on_no_anion": 0, "oxygens_with_two_or_more_hydrogens": 1, "quench_ps": 13.8, "structure_from_learned_potential": {"lattice_angstrom": [[11.424, 0.0, 0.0], [-5.712, 9.894, 0.0], [0.0, 0.0, 22.902]], "sites_fractional": [["W", 0.1765, 0.6755, 0.0649], ["Se", 0.8439, 0.3408, 0.9916], ["Se", 0.8428, 0.3427, 0.137], ["W", 0.3436, 0.0083, 0.065], ["Se", 0.0112, 0.6761, 0.9915], ["Se", 0.009, 0.6744, 0.1373], ["W", 0.1766, 0.1764, 0.0656], ["Se", 0.8441, 0.8437, 0.9919], ["Se", 0.8426, 0.8417, 0.1373], ["W", 0.3436, 0.511, 0.0644], ["Se", 0.0112, 0.1756, 0.9928], ["Se", 0.0102, 0.1759, 0.1386], ["W", 0.5103, 0.8437, 0.0648], ["Se", 0.1755, 0.5083, 0.9923], ["Se", 0.1765, 0.5088, 0.1376], ["W", 0.5106, 0.3426, 0.0634], ["Se", 0.176, 0.0083, 0.9936], ["Se", 0.1762, 0.0082, 0.1373], ["W", 0.6774, 0.6768, 0.0639], ["Se", 0.3425, 0.3437, 0.9928], ["Se", 0.3463, 0.3454, 0.1359], ["W", 0.8437, 0.0098, 0.0652], ["Se", 0.5104, 0.6772, 0.9916], ["Se", 0.5102, 0.6771, 0.1364], ["W", 0.6764, 0.1756, 0.0645], ["Se", 0.3433, 0.8422, 0.9921], ["Se", 0.3431, 0.8422, 0.1378], ["W", 0.8445, 0.5087, 0.0634], ["Se", 0.5094, 0.1745, 0.9915], ["Se", 0.5095, 0.1768, 0.1369], ["W", 0.0089, 0.8408, 0.0648], ["Se", 0.6775, 0.5098, 0.9909], ["Se", 0.6778, 0.5082, 0.1349], ["W", 0.0096, 0.3415, 0.0651], ["Se", 0.6776, 0.0095, 0.992], ["Se", 0.6767, 0.01, 0.1377], ["Hf", 0.0361, 0.4987, 0.691], ["O", 0.4218, 0.5972, 0.7092], ["Hf", 0.445, 0.1638, 0.6963], ["Hf", 0.2863, 0.5864, 0.773], ["O", 0.2366, 0.6871, 0.7044], ["O", 0.9465, 0.216, 0.8644], ["O", 0.529, 0.1144, 0.3873], ["O", 0.7575, 0.3132, 0.4306], ["O", 0.1026, 0.7267, 0.2929], ["Hf", 0.9285, 0.6284, 0.3292], ["Al", 0.166, 0.1075, 0.3037], ["O", 0.9137, 0.4436, 0.3511], ["O", 0.3535, 0.8306, 0.6104], ["O", 0.2664, 0.9739, 0.6774], ["O", 0.8701, 0.2243, 0.7438], ["Hf", 0.0352, 0.2867, 0.7902], ["O", 0.118, 0.519, 0.4985], ["Hf", 0.0171, 0.9471, 0.5849], ["O", 0.6252, 0.6783, 0.799], ["O", 0.2548, 0.0203, 0.3225], ["O", 0.0318, 0.8085, 0.7416], ["Hf", 0.545, 0.4932, 0.3281], ["Hf", 0.379, 0.1601, 0.5311], ["Hf", 0.9791, 0.3991, 0.43], ["Hf", 0.6873, 0.0701, 0.7397], ["O", 0.6739, 0.9875, 0.8178], ["O", 0.6573, 0.6025, 0.4876], ["Hf", 0.6966, 0.3102, 0.3462], ["O", 0.7059, 0.0222, 0.5355], ["O", 0.3097, 0.1132, 0.7645], ["O", 0.765, 0.8476, 0.4501], ["O", 0.0913, 0.3092, 0.5816], ["Al", 0.2515, 0.8598, 0.3202], ["O", 0.6287, 0.8627, 0.725], ["O", 0.2474, 0.4118, 0.8121], ["Al", 0.1926, 0.1932, 0.4398], ["O", 0.4143, 0.8974, 0.3025], ["O", 0.229, 0.191, 0.2391], ["O", 0.7649, 0.04, 0.6471], ["O", 0.3761, 0.4661, 0.2904], ["O", 0.1499, 0.3329, 0.44], ["O", 0.6107, 0.3744, 0.688], ["O", 0.5479, 0.7894, 0.6109], ["Hf", 0.2709, 0.6959, 0.4435], ["O", 0.4677, 0.0317, 0.5267], ["O", 0.1764, 0.5448, 0.3863], ["O", 0.0752, 0.3147, 0.2961], ["O", 0.9675, 0.7817, 0.3905], ["O", 0.235, 0.8329, 0.3981], ["Hf", 0.7261, 0.4689, 0.4707], ["O", 0.9309, 0.8996, 0.6708], ["O", 0.1062, 0.1573, 0.7665], ["Al", 0.389, 0.1392, 0.3703], ["O", 0.9228, 0.1969, 0.3939], ["O", 0.0336, 0.0341, 0.4393], ["O", 0.1838, 0.774, 0.5006], ["Al", 0.9116, 0.72, 0.6863], ["O", 0.9878, 0.0269, 0.3103], ["Hf", 0.3137, 0.2734, 0.8045], ["O", 0.6253, 0.6002, 0.2475], ["O", 0.7395, 0.9496, 0.3282], ["O", 0.9611, 0.7856, 0.5111], ["O", 0.7986, 0.8126, 0.5778], ["Hf", 0.7252, 0.8379, 0.6557], ["Hf", 0.1243, 0.8951, 0.4522], ["O", 0.503, 0.2944, 0.3346], ["O", 0.9499, 0.0634, 0.5459], ["Hf", 0.8986, 0.1525, 0.3122], ["O", 0.2886, 0.2769, 0.5078], ["O", 0.5114, 0.4114, 0.8017], ["Hf", 0.8426, 0.8481, 0.3524], ["O", 0.138, 0.1105, 0.6423], ["Hf", 0.3565, 0.6569, 0.6359], ["O", 0.5659, 0.2912, 0.4937], ["Al", 0.2131, 0.8096, 0.6524], ["O", 0.3693, 0.3351, 0.7054], ["O", 0.4309, 0.4902, 0.4], ["O", 0.0743, 0.4916, 0.7791], ["O", 0.8985, 0.346, 0.6399], ["O", 0.2331, 0.2277, 0.3626], ["O", 0.1463, 0.3963, 0.6971], ["O", 0.0474, 0.772, 0.6201], ["O", 0.7263, 0.6639, 0.6881], ["O", 0.2829, 0.1963, 0.8815], ["O", 0.9315, 0.5454, 0.4643], ["O", 0.4161, 0.7314, 0.8195], ["Hf", 0.0276, 0.6307, 0.5446], ["O", 0.1839, 0.0004, 0.5355], ["Hf", 0.7448, 0.3858, 0.628], ["Hf", 0.5447, 0.6716, 0.436], ["O", 0.8496, 0.7351, 0.2894], ["O", 0.6446, 0.6907, 0.3597], ["Hf", 0.5738, 0.9684, 0.3528], ["O", 0.7462, 0.4627, 0.2801], ["O", 0.2946, 0.099, 0.4373], ["O", 0.55, 0.0668, 0.6724], ["O", 0.4277, 0.2088, 0.6116], ["O", 0.1315, 0.5937, 0.6112], ["O", 0.5786, 0.1652, 0.7664], ["O", 0.697, 0.2155, 0.5776], ["O", 0.3407, 0.4874, 0.5985], ["Hf", 0.232, 0.4096, 0.3491], ["Hf", 0.1219, 0.0019, 0.7222], ["Hf", 0.8776, 0.1888, 0.5854], ["O", 0.8903, 0.5499, 0.6822], ["O", 0.7128, 0.4987, 0.3846], ["Hf", 0.5533, 0.9791, 0.5965], ["Hf", 0.6494, 0.1505, 0.4856], ["O", 0.4649, 0.7879, 0.4055], ["O", 0.7244, 0.1663, 0.3063], ["Al", 0.5872, 0.8147, 0.7998], ["Hf", 0.8627, 0.0581, 0.4652], ["Hf", 0.2307, 0.424, 0.5193], ["O", 0.6822, 0.0334, 0.4304], ["Hf", 0.5521, 0.5077, 0.7276], ["O", 0.3788, 0.6191, 0.4916], ["O", 0.8095, 0.513, 0.5613], ["Al", 0.7951, 0.7588, 0.5076], ["O", 0.8859, 0.2474, 0.4982], ["Hf", 0.2237, 0.3129, 0.6476], ["H", 0.5799, 0.644, 0.23], ["H", 0.2762, 0.2879, 0.2438], ["H", 0.7416, 0.4523, 0.2382], ["H", 0.727, 0.6689, 0.2581], ["H", 0.8545, 0.1409, 0.8656], ["H", 0.6063, 0.6239, 0.8336], ["H", 0.5816, 0.1996, 0.805], ["H", 0.2438, 0.1096, 0.9002]]}, "structure_after_r2scan": {"lattice_angstrom": [[11.424, 0.0, 0.0], [-5.712, 9.894, 0.0], [0.0, 0.0, 22.902]], "sites_fractional": [["W", 0.2367, 0.6963, 0.0622], ["Se", 0.9026, 0.3622, 0.9887], ["Se", 0.9034, 0.3624, 0.1354], ["W", 0.4038, 0.0283, 0.0629], ["Se", 0.0699, 0.6957, 0.9892], ["Se", 0.0697, 0.6948, 0.1356], ["W", 0.2361, 0.1963, 0.0629], ["Se", 0.9032, 0.8626, 0.9893], ["Se", 0.9027, 0.8629, 0.1357], ["W", 0.4025, 0.5288, 0.062], ["Se", 0.0702, 0.1956, 0.9892], ["Se", 0.0682, 0.1962, 0.1349], ["W", 0.569, 0.8638, 0.0621], ["Se", 0.2361, 0.5292, 0.9889], ["Se", 0.2356, 0.5285, 0.135], ["W", 0.5691, 0.3623, 0.0624], ["Se", 0.2357, 0.0271, 0.9916], ["Se", 0.2359, 0.0282, 0.1355], ["W", 0.7368, 0.6967, 0.0622], ["Se", 0.4029, 0.3625, 0.9896], ["Se", 0.403, 0.3631, 0.1353], ["W", 0.903, 0.0293, 0.0621], ["Se", 0.5697, 0.6965, 0.9892], ["Se", 0.5688, 0.6973, 0.134], ["W", 0.7367, 0.1968, 0.0623], ["Se", 0.4029, 0.8629, 0.989], ["Se", 0.4026, 0.8619, 0.1359], ["W", 0.904, 0.5287, 0.062], ["Se", 0.5691, 0.1957, 0.9895], ["Se", 0.5699, 0.1961, 0.1357], ["W", 0.0681, 0.8605, 0.0629], ["Se", 0.7362, 0.5291, 0.9894], ["Se", 0.7379, 0.5294, 0.1341], ["W", 0.0687, 0.362, 0.0617], ["Se", 0.7365, 0.0299, 0.9893], ["Se", 0.7368, 0.0302, 0.1353], ["Hf", 0.018, 0.4946, 0.6923], ["O", 0.4044, 0.5935, 0.7106], ["Hf", 0.4286, 0.1573, 0.6972], ["Hf", 0.2697, 0.5861, 0.7744], ["O", 0.2201, 0.6832, 0.7054], ["O", 0.9284, 0.2052, 0.8633], ["O", 0.5131, 0.1076, 0.3892], ["O", 0.7407, 0.3071, 0.4311], ["O", 0.0895, 0.7209, 0.2936], ["Hf", 0.9153, 0.6196, 0.3284], ["Al", 0.1516, 0.1044, 0.3046], ["O", 0.9, 0.4372, 0.3542], ["O", 0.3376, 0.8264, 0.6113], ["O", 0.2482, 0.9663, 0.6782], ["O", 0.8552, 0.2255, 0.7431], ["Hf", 0.0188, 0.2845, 0.7906], ["O", 0.1006, 0.5135, 0.5007], ["Hf", 0.0002, 0.9432, 0.585], ["O", 0.6118, 0.6766, 0.7991], ["O", 0.2395, 0.016, 0.3238], ["O", 0.0111, 0.8042, 0.7426], ["Hf", 0.5189, 0.4831, 0.3336], ["Hf", 0.362, 0.155, 0.5318], ["Hf", 0.9616, 0.392, 0.4319], ["Hf", 0.6735, 0.0681, 0.7397], ["O", 0.6636, 0.9861, 0.8172], ["O", 0.6409, 0.5962, 0.4878], ["Hf", 0.6839, 0.3052, 0.3452], ["O", 0.6875, 0.0163, 0.5364], ["O", 0.2937, 0.1118, 0.7639], ["O", 0.7486, 0.8416, 0.4514], ["O", 0.074, 0.3036, 0.5827], ["Al", 0.2364, 0.8558, 0.3209], ["O", 0.6114, 0.8589, 0.7248], ["O", 0.23, 0.4098, 0.8117], ["Al", 0.1769, 0.1894, 0.4406], ["O", 0.3992, 0.8931, 0.304], ["O", 0.2189, 0.1854, 0.2403], ["O", 0.7505, 0.0374, 0.6484], ["O", 0.3584, 0.4685, 0.2937], ["O", 0.131, 0.3271, 0.4417], ["O", 0.5937, 0.3689, 0.6886], ["O", 0.532, 0.7852, 0.6115], ["Hf", 0.2545, 0.6918, 0.4451], ["O", 0.4495, 0.0259, 0.5269], ["O", 0.1598, 0.5406, 0.3885], ["O", 0.0578, 0.3062, 0.2969], ["O", 0.9514, 0.7759, 0.3905], ["O", 0.219, 0.828, 0.3988], ["Hf", 0.7088, 0.4626, 0.4701], ["O", 0.9144, 0.897, 0.671], ["O", 0.0907, 0.1575, 0.7635], ["Al", 0.3749, 0.1332, 0.371], ["O", 0.906, 0.1894, 0.3948], ["O", 0.0188, 0.0299, 0.4413], ["O", 0.1657, 0.7689, 0.5016], ["Al", 0.8931, 0.7156, 0.6866], ["O", 0.9726, 0.0195, 0.3121], ["Hf", 0.2959, 0.272, 0.8039], ["O", 0.6063, 0.5649, 0.2497], ["O", 0.7234, 0.9408, 0.3293], ["O", 0.9443, 0.7803, 0.5114], ["O", 0.7809, 0.8065, 0.5782], ["Hf", 0.7096, 0.8351, 0.6561], ["Hf", 0.1077, 0.8903, 0.4521], ["O", 0.4897, 0.2888, 0.3353], ["O", 0.9324, 0.0589, 0.5472], ["Hf", 0.8818, 0.1436, 0.3131], ["O", 0.2723, 0.2724, 0.5085], ["O", 0.4939, 0.408, 0.802], ["Hf", 0.8246, 0.8368, 0.3513], ["O", 0.1224, 0.1053, 0.6425], ["Hf", 0.3423, 0.6531, 0.6371], ["O", 0.5478, 0.2852, 0.4931], ["Al", 0.1945, 0.802, 0.6519], ["O", 0.353, 0.3345, 0.7053], ["O", 0.4101, 0.4839, 0.4049], ["O", 0.0566, 0.4889, 0.7801], ["O", 0.8831, 0.3449, 0.6385], ["O", 0.2179, 0.2253, 0.3637], ["O", 0.1268, 0.3922, 0.6977], ["O", 0.0283, 0.7676, 0.6208], ["O", 0.709, 0.6601, 0.6879], ["O", 0.2547, 0.1917, 0.8797], ["O", 0.9141, 0.5392, 0.4649], ["O", 0.4023, 0.7314, 0.8197], ["Hf", 0.0094, 0.6254, 0.5449], ["O", 0.1674, 0.9955, 0.536], ["Hf", 0.7275, 0.3817, 0.628], ["Hf", 0.5278, 0.6681, 0.4383], ["O", 0.8284, 0.7202, 0.2897], ["O", 0.6243, 0.6819, 0.3614], ["Hf", 0.5592, 0.9629, 0.3533], ["O", 0.7604, 0.4482, 0.2761], ["O", 0.2789, 0.0947, 0.4377], ["O", 0.5337, 0.0616, 0.673], ["O", 0.4111, 0.2027, 0.6123], ["O", 0.1147, 0.594, 0.6128], ["O", 0.5622, 0.1599, 0.7674], ["O", 0.6786, 0.2097, 0.5783], ["O", 0.322, 0.4815, 0.6002], ["Hf", 0.2114, 0.4051, 0.35], ["Hf", 0.1053, 0.9972, 0.7225], ["Hf", 0.8599, 0.1849, 0.5859], ["O", 0.8714, 0.5453, 0.6825], ["O", 0.6971, 0.4929, 0.3837], ["Hf", 0.5355, 0.975, 0.5965], ["Hf", 0.6308, 0.1433, 0.4849], ["O", 0.4481, 0.7834, 0.4077], ["O", 0.7071, 0.1559, 0.3089], ["Al", 0.5733, 0.8126, 0.8], ["Hf", 0.8464, 0.0516, 0.4657], ["Hf", 0.2142, 0.4194, 0.5206], ["O", 0.6661, 0.0262, 0.4312], ["Hf", 0.5357, 0.5034, 0.7283], ["O", 0.3621, 0.6158, 0.4944], ["O", 0.791, 0.5076, 0.5612], ["Al", 0.7784, 0.752, 0.5083], ["O", 0.8669, 0.2403, 0.4991], ["Hf", 0.2038, 0.3072, 0.6494], ["H", 0.5583, 0.6024, 0.2292], ["H", 0.246, 0.2796, 0.2386], ["H", 0.7203, 0.4577, 0.2406], ["H", 0.7057, 0.6416, 0.2592], ["H", 0.8362, 0.1297, 0.8645], ["H", 0.5982, 0.6254, 0.8345], ["H", 0.5637, 0.1911, 0.8066], ["H", 0.2323, 0.1105, 0.9008]]}, "definitions": "The barrier for holes is the channel's valence edge less the insulator's, and that for electrons is the insulator's conduction edge less the channel's. By our own rule, the glass's valence edge passes over one filled level for every 20 anions, which in oxides usually puts it 0.2 to 0.7 eV under the highest, and with nitrogen can put it further. Its conduction edge passes over up to as many empty levels that are spread over fewer than ten atoms.", "run_times": ["r²SCAN and HSE06 on the channel in our DFT code, 2 runs (3 to 12 atoms): 24 to 45 s each on 16 vCPUs (AMD EPYC, Intel Xeon).", "melt, quench and vibrations of the glass with PET-MAD, 6 runs (116 atoms): 1,861 to 2,797 s each on 4 vCPUs (AMD EPYC).", "r²SCAN relaxation of the glass in our DFT code, 6 runs (116 atoms): 190 to 754 s each on 16 vCPUs (AMD EPYC, Intel Xeon).", "levels of the glass in our DFT code, once with HSE06 and twice with dielectric-dependent PBE0, 6 runs (116 atoms): 586 to 992 s each on 16 vCPUs (AMD EPYC, Intel Xeon).", "melt and quench of the film with PET-MAD, 16 runs (128 atoms): 2,129 to 2,770 s each on 4 vCPUs (AMD EPYC).", "relaxation of the sheet on the film with PET-MAD and D3, 16 runs (164 atoms): 267 to 908 s each on 4 vCPUs (AMD EPYC, Intel Xeon).", "r²SCAN+rVV10 relaxation of the stack in our DFT code, 16 runs (164 atoms): 98 to 241 s each on 16 vCPUs (AMD EPYC, Intel Xeon)."]}